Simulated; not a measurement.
{"formula": "Cu2NiTeO6", "space_group": "I2_12_12_1", "property": "electric field gradients and quadrupole couplings", "method": {"name": "r²SCAN+U (U = 3 eV on Cu and 2.4 eV on Ni)", "program": "our DFT code", "known_error": "In our tests on 74 crystals, none a known magnet or with a U, 83 quadrupole couplings lay typically 10% from the measured ones, but small ones can be far off, and in four salts with nearly degenerate d orbitals Fe's Mössbauer splittings were mostly 1.6 to 3 times too large."}, "notes": ["The gradients are for atoms at rest. Vzz is the tensor's principal value of largest size. A coupling is the size of eQVzz/h, for the isotope's tabulated quadrupole moment Q (Stone, IAEA, INDC(NDS)-0833, 2021). A site's number counts its element's sites in the structure's order.", "Spin–orbit coupling is left out, which can move the gradients at and beside Te. In our tests it moved some heavy elements' by next to nothing, and Bi's in Bi₂Se₃ by over half.", "The gradients are those of the magnetic state, whose order, uneven filling of the orbitals or slight distortion can give a site a gradient or an asymmetry that the structure's symmetry forbids. Where it makes a site's atoms differ, the largest is given. An NQR line leaves out the hyperfine field of that order, which would split it.", "The remaining notes are on the crystal's structure and ground state.", "In our tests on ten oxides and oxychlorides of divalent Cu, the gap in r²SCAN with a U missed measured ones by 0.4 eV on average, and was from 1.0 too narrow to 0.4 too wide.", "r²SCAN+U can choose the wrong magnetic order, or give one to a crystal that really has none.", "Where Cu is beyond divalent, the gap and the moments can be false: r²SCAN with a U gave both to LaCuO₃, whose films are paramagnetic metals (Wang et al., arXiv:2504.07369, 2025)."], "caution": "Some of these results are doubtful; see the notes after them.", "values": {"sites": {"Cu1": {"Vzz_1e21_V_per_m2": -18.3, "asymmetry": 0.08, "Vzz_axis": "at 86° to its shortest bond (to O)", "isotope": "63Cu", "quadrupole_coupling_size_MHz": 97.1, "highest_NQR_line_MHz": 48.6}, "Cu2": {"Vzz_1e21_V_per_m2": -18.9, "asymmetry": 0.1, "Vzz_axis": "at 87° to its shortest bond (to O)", "isotope": "63Cu", "quadrupole_coupling_size_MHz": 101, "highest_NQR_line_MHz": 50.3}, "Cu3": {"Vzz_1e21_V_per_m2": -17.3, "asymmetry": 0.03, "Vzz_axis": "at 87° to its shortest bond (to O)", "isotope": "63Cu", "quadrupole_coupling_size_MHz": 92.2, "highest_NQR_line_MHz": 46.1}, "Cu4": {"Vzz_1e21_V_per_m2": -16.8, "asymmetry": 0.08, "Vzz_axis": "at 87° to its shortest bond (to O)", "isotope": "63Cu", "quadrupole_coupling_size_MHz": 89.2, "highest_NQR_line_MHz": 44.7}, "Ni1": {"Vzz_1e21_V_per_m2": 9.57, "asymmetry": 0.26, "isotope": "61Ni", "quadrupole_coupling_size_MHz": 37.5, "highest_NQR_line_MHz": 19.0}, "Ni2": {"Vzz_1e21_V_per_m2": 9.08, "asymmetry": 0.3, "isotope": "61Ni", "quadrupole_coupling_size_MHz": 35.5, "highest_NQR_line_MHz": 18.0}, "Te": {"Vzz_1e21_V_per_m2": -3.14, "asymmetry": 0.38}, "O1": {"Vzz_1e21_V_per_m2": 10.3, "asymmetry": 0.71, "isotope": "17O", "quadrupole_coupling_size_MHz": 6.39, "highest_NQR_line_MHz": 1.77}, "O2": {"Vzz_1e21_V_per_m2": 10.1, "asymmetry": 0.25, "isotope": "17O", "quadrupole_coupling_size_MHz": 6.26, "highest_NQR_line_MHz": 1.86}, "O3": {"Vzz_1e21_V_per_m2": 9.88, "asymmetry": 0.33, "isotope": "17O", "quadrupole_coupling_size_MHz": 6.11, "highest_NQR_line_MHz": 1.8}, "O4": {"Vzz_1e21_V_per_m2": 11.1, "asymmetry": 0.49, "isotope": "17O", "quadrupole_coupling_size_MHz": 6.85, "highest_NQR_line_MHz": 1.97}, "O5": {"Vzz_1e21_V_per_m2": 11.5, "asymmetry": 0.55, "isotope": "17O", "quadrupole_coupling_size_MHz": 7.11, "highest_NQR_line_MHz": 2.03}, "O6": {"Vzz_1e21_V_per_m2": 11.3, "asymmetry": 0.55, "isotope": "17O", "quadrupole_coupling_size_MHz": 7.01, "highest_NQR_line_MHz": 2.0}}}, "structure": {"cell": {"a": 9.522, "b": 9.534, "c": 9.596}, "sites": [["Cu", "4a", 0.0301, 0, 0.25], ["Cu", "4b", 0.25, 0.4704, 0], ["Cu", "4c", 0, 0.25, 0.0284], ["Cu", "4c", 0, 0.25, 0.5303], ["Ni", "4a", 0.5392, 0, 0.25], ["Ni", "4b", 0.25, 0.9589, 0], ["Te", "8d", 0.2481, 0.2491, 0.2507], ["O", "8d", 0.1043, 0.3684, 0.1693], ["O", "8d", 0.1083, 0.128, 0.6663], ["O", "8d", 0.1253, 0.3315, 0.8893], ["O", "8d", 0.1275, 0.1758, 0.3937], ["O", "8d", 0.1747, 0.104, 0.1325], ["O", "8d", 0.1779, 0.395, 0.6312]], "relaxed_in": "r²SCAN+U (U = 3 eV on Cu and 2.4 eV on Ni)", "starting_structure": "a calculated one from the Materials Project"}, "ground_state": {"method": "r²SCAN+U", "program": "our DFT code", "energy_above_hull_meV_per_atom": 15, "magnetic_order": "ferrimagnetic"}, "notes_on_the_results": {"notes": ["By Löwdin's projections, Cu1's d orbitals hold 9.25 electrons, and dxy + dx²−y² − (dxz + dyz)/2 − dz² is −0.68, with z along the axis of Vzz; Cu2's d orbitals hold 9.25 electrons, and dxy + dx²−y² − (dxz + dyz)/2 − dz² is −0.68, with z along the axis of Vzz; Cu3's d orbitals hold 9.25 electrons, and dxy + dx²−y² − (dxz + dyz)/2 − dz² is −0.67, with z along the axis of Vzz. These counts move charge from anions to cations, so they compare only between sites with like neighbours, and to about 0.03 electron. A positive imbalance makes Vzz more positive, but uneven p orbitals, which aren't counted, often outweigh it.", "The gradient at Ni1 and Ni2 is less sure than the known error says. In our repeats of gradients over 0.3 × 10²¹ V/m² that passed our other checks, our DFT code's and VASP's sizes differed by over a quarter at 17 of 48 sites of Ni and 12 of 44 of Ir, against 4% of all others.", "The remaining notes are on the crystal's structure and ground state.", "The electrons with a U may settle in several states, and this is the lowest that a search found in this cell."]}, "run_times": {"this_property": ["Our DFT code, r²SCAN+U single point with electric field gradients (40 atoms, 96 k-points, spin-polarised): 2.6 min on 16 vCPUs (AMD EPYC).", "Our DFT code, r²SCAN+U single point (40 atoms, 96 k-points, spin-polarised): 3.1 min on 16 vCPUs (AMD EPYC).", "Together these used 91 vCPU-minutes."]}}